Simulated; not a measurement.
{"formula": "CaB3O3(OH)5·4H2O", "space_group": "P2_1/c", "property": "relaxed structure and ground state", "method": {"name": "PBE", "program": "dft", "in_general": "The crystal is relaxed with density functional theory in a plane-wave PAW code, using PBE, a GGA functional, with spin. DFT starts from a learned potential's guess (PET-MAD or PET-OMat) where that lies near the starting structure, and from the starting structure too where the guess goes far. A few collinear magnetic orders are tried wherever a moment survives, and the relaxation keeps the starting symmetry unless such an order lowers it. All this is at 0 K, for perfectly ordered crystals, without zero-point energy, spin–orbit coupling, a Hubbard U or long-range dispersion forces."}, "structure": {"cell": {"a": 8.356, "b": 12.271, "c": 10.694, "beta": 113.61}, "sites": [["Ca", "4e", 0.1682, 0.1278, 0.0364], ["H", "4e", 0.0199, 0.7055, 0.7759], ["H", "4e", 0.1668, 0.7373, 0.0067], ["H", "4e", 0.2196, -0.0321, 0.4466], ["H", "4e", 0.1863, 0.1263, 0.5907], ["H", "4e", 0.3049, 0.0869, 0.3258], ["H", "4e", 0.3202, 0.609, 0.6315], ["H", "4e", 0.3296, 0.6125, 0.8271], ["H", "4e", 0.3734, 0.1693, 0.6078], ["H", "4e", 0.295, 0.1202, 0.8322], ["H", "4e", 0.3497, 0.7383, 0.8093], ["H", "4e", 0.3618, 0.2118, 0.3342], ["H", "4e", 0.4174, 0.6175, 0.1578], ["H", "4e", 0.5093, 0.6141, 0.5607], ["B", "4e", 0.0156, 0.538, 0.7539], ["B", "4e", 0.1703, 0.6097, 0.42], ["B", "4e", 0.2149, 0.5699, 0.2067], ["O", "4e", -0.0094, 0.6511, 0.7029], ["O", "4e", 0.0269, 0.5301, 0.3681], ["O", "4e", 0.1026, 0.0169, 0.6744], ["O", "4e", 0.0875, 0.7109, 0.4422], ["O", "4e", 0.1998, 0.5182, 0.8507], ["O", "4e", 0.2459, 0.1843, 0.5626], ["O", "4e", 0.2525, 0.6313, 0.3217], ["O", "4e", 0.2929, 0.5931, 0.1161], ["O", "4e", 0.3078, 0.5668, 0.5491], ["O", "4e", 0.362, 0.1424, 0.2871], ["O", "4e", 0.3762, 0.1515, 0.9183], ["O", "4e", 0.4005, 0.6671, 0.8012]], "relaxed_in": "PBE", "starting_structure": "one from the Crystallography Open Database (Clark, Acta Crystallographica, 1959, doi:10.1107/S0365110X59000457), to which we added H by geometry", "before_relaxation": {"space_group": "P2_1/c", "cell": {"a": 8.405, "b": 12.06, "c": 10.63, "beta": 114}, "sites": [["Ca", "4e", 0.16, 0.129, 0.022], ["H", "4e", 0.0565, 0.7186, 0.7778], ["H", "4e", 0.154, 0.7328, 0.0218], ["H", "4e", 0.2016, 0.0012, 0.4505], ["H", "4e", 0.2063, 0.1214, 0.6147], ["H", "4e", 0.2621, 0.113, 0.2819], ["H", "4e", 0.3215, 0.5918, 0.6401], ["H", "4e", 0.3351, 0.6268, 0.8426], ["H", "4e", 0.3404, 0.1774, 0.5594], ["H", "4e", 0.3449, 0.0835, 0.882], ["H", "4e", 0.3817, 0.7485, 0.8033], ["H", "4e", 0.3879, 0.2204, 0.3163], ["H", "4e", 0.4121, 0.5927, 0.134], ["H", "4e", 0.4874, 0.6446, 0.5036], ["B", "4e", 0.024, 0.533, 0.768], ["B", "4e", 0.165, 0.608, 0.427], ["B", "4e", 0.211, 0.578, 0.206], ["O", "4e", 0.01, 0.652, 0.72], ["O", "4e", 0.018, 0.532, 0.361], ["O", "4e", 0.081, 0.01, 0.664], ["O", "4e", 0.088, 0.708, 0.457], ["O", "4e", 0.213, 0.514, 0.863], ["O", "4e", 0.216, 0.166, 0.54], ["O", "4e", 0.248, 0.631, 0.326], ["O", "4e", 0.29, 0.601, 0.123], ["O", "4e", 0.296, 0.56, 0.548], ["O", "4e", 0.356, 0.15, 0.264], ["O", "4e", 0.385, 0.149, 0.943], ["O", "4e", 0.414, 0.669, 0.812]]}}, "values": {"volume_Å3_per_atom": 8.66, "density_g_per_cm3": 1.84, "formation_energy_eV_per_atom": -1.559, "band_gap_eV": 5.16, "least_direct_gap_eV": 5.17, "magnetic_order": "none"}, "notes_on_the_results": {"notes": ["Relaxed CaB₃O₃(OH)₅·4H₂O: space group P2_1/c, 116 atoms in the primitive cell, 8.66 Å³ per atom, 1.84 g/cm³", "Neighbours: Ca has 8 O at 2.38 to 2.64 Å. H1, H3, H4, H6, H10 and H11 have 1 O at 0.98 to 0.99 Å, and face 1 O at 1.81 to 1.93 Å (O–H···O 162 to 179°). H2 and H9 have 1 O at 0.98 Å, and face 1 O at 2.15 to 2.21 Å (O–H···O 165°). H5, H7, H8, H12 and H13 have 1 O at 0.99 to 1.01 Å, and face 1 O at 1.64 to 1.75 Å (O–H···O 165 to 173°). B1 and B2 have 4 O at 1.47 to 1.50 Å. B3 has 3 O (2 at 1.37 and 1 at 1.40 Å). O1, O4 and O9 have 1 H at 0.98 to 0.99 Å, 1 B at 1.48 to 1.49 Å and 1 Ca at 2.38 to 2.64 Å. O2 has 2 B at 1.47 Å (126° apart) and 2 Ca at 2.54 and 2.59 Å. O3 and O7 have 2 B at 1.37 to 1.50 Å (122° apart). O5 and O8 have 1 H at 0.99 to 1.00 Å and 1 B at 1.40 to 1.49 Å. O6, O10 and O11 have 2 H at 0.98 to 1.01 Å (106 to 107° apart) and 1 Ca at 2.38 to 2.54 Å. O12 has 2 H at 0.99 and 1.00 Å (104° apart).", "The strongest bonds, judged by their lengths, form separate Ca₂H₂₂B₆O₂₂ and H₂O groups, and the shortest contact between those is H–O at 1.67 Å. Between atoms other than H it is O–O at 2.67 Å.", "DFT ends in this structure both from the starting structure and from a learned potential's guess.", "Formation energy: −1.559 eV per atom, from fcc Ca (space group Fm-3m), H₂ molecules, α-rhombohedral B (space group R-3m) and O₂ molecules.", "Magnetism: no moments survive from a start with parallel spins.", "Band gap (PBE): 5.16 eV, indirect, from the zone-boundary point k = (0.5, 0, 0) to Γ. The least direct gap is 5.17 eV, at Γ. Here k is in the reciprocal axes of the conventional cell."]}, "run_times": {"this_calculation": ["The learned potential PET-MAD, first guess at the structure, which DFT may not use (116 atoms): 77 s on 4 vCPUs (AMD EPYC).", "PBE single point, 2 runs (116 atoms, 12 k-points, spin-polarised): 59 s to 3.5 min each on 16 vCPUs (Intel Xeon).", "PBE relaxation, 4 runs (116 atoms): from 13 s (6 k-points, 5 steps) to 31 s (12 k-points, 10 steps) on 16 vCPUs, summing to 93 s.", "PBE single point with band energies, 2 runs (116 atoms, 12 k-points): 53 s (bands at 56 k-points) and 66 s (bands at 20 k-points) on 16 vCPUs.", "Together these used 2.2 vCPU-hours."]}}